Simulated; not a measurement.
{"formula": "SrGe2P2", "space_group": "P4_2mc", "property": "lattice thermal conductivity", "of": {"temperature_K": 600}, "method": {"name": "the phonons' Boltzmann equation with three-phonon, four-phonon and isotope scattering, and wave-like tunnelling between branches, on forces from r²SCAN", "program": "The DFT code, phono3py 4.13 and FourPhonon 1.3, with our own scripts for the force constants", "known_error": "In our test of r²SCAN near 300 K on 7 crystals with such strongly damped phonons, it was typically a factor of 1.4 from the measured value, and mostly too low."}, "notes": ["The crystal is taken as perfectly ordered, and any mixing of its elements on one kind of site, as in a solid solution, would usually lower the conductivity, and greatly if their masses differ widely.", "The conductivity is a mean over directions, for the perfect lattice as it is at 0 K, whether or not that survives to this temperature.", "The force constants were fitted to the forces in 70 randomly displaced supercells, with Born charges found by perturbation theory with r²SCAN.", "The strongest bonds set the cubic forces' share, which says little of a loosely held atom.", "The carriers' medians are weighted by the heat that each mode carries, and that of the free path needn't be the product of the other two. These medians follow whichever modes still carry the heat, so more scattering can raise them.", "Branches are counted from the lowest at each wavevector.", "The phonons' mesh has 343 wavevectors, and a listed mode's share of the heat is that of all its equivalent wavevectors together. The modes nearest Γ also stand for the longer waves that the mesh misses, so their shares, and those of the lowest frequencies, depend on the mesh. The four-phonon rates are sampled at random, so the lifetime and share of a mode that is scattered mostly that way can be far off.", "Tunnelling between branches is in the conductivity, and is left out of the shares of the heat and of the medians.", "An element's sites are numbered in the order in which the structure lists them.", "Wavevectors q are in the reciprocal axes of the conventional cell."], "caution": "Some of these results are doubtful; see the notes after them.", "structure": {"cell": {"a": 7.532, "c": 8.321}, "sites": [["Sr", "2a", 0, 0, 0], ["Sr", "2c", 0, 0.5, 0.0297], ["Ge", "4e", 0.1655, 0.5, 0.6195], ["Ge", "4e", 0.3301, 0.5, 0.3674], ["P", "8f", 0.2302, 0.2433, 0.7603]], "relaxed_in": "r²SCAN", "starting_structure": "a guess, made by putting other elements into another crystal's structure, and relaxing or resizing it with learned potentials"}, "values": {"conductivity_W_per_m_K": 0.82, "conductivity_by_axis_W_per_m_K": {"a": 0.84, "b": 0.84, "c": 0.78}, "isotopically_pure_conductivity_W_per_m_K": 0.82, "conductivity_in_100_nm_grains_W_per_m_K": 0.7, "conductivity_by_axis_within_one_100_nm_grain_W_per_m_K": {"a": 0.72, "b": 0.72, "c": 0.65}, "frequency_below_which_heat_is_carried_in_100_nm_grains_cm-1": {"50%": 41, "90%": 138}, "percent_of_heat_by_the_lowest_three_branches_in_100_nm_grains": 69, "lattice_thermal_diffusivity_mm2_per_s": 0.48, "isochoric_heat_capacity_MJ_per_m3_K": 1.71, "heat_carriers": {"median_free_path_nm": 15, "median_speed_km_per_s": 2.7, "median_lifetime_ps": 4.0, "percent_of_heat_capacity_that_carries_half_the_heat": 0.29}, "frequency_below_which_heat_is_carried_cm-1": {"50%": 37, "90%": 118}, "percent_of_heat_by_frequency_cm-1": {"0 to 40": 57, "40 to 60": 19, "60 to 80": 6, "80 to 100": 5, "100 to 120": 4, "120 to 140": 2, "140 to 160": 2, "160 to 180": 1, "180 to 200": 1, "over 200": 5}, "percent_of_heat_by_branch": {"1": 15, "2": 32, "3": 28, "4": 0, "5": 2, "6": 0, "7 to 60": 22}, "modes_that_carry_the_most_heat": [{"branch": 3, "at": "q = (1/7, 0, 0)", "equivalent_wavevectors": 4, "frequency_cm-1": 35, "speed_km_per_s": 5.3, "lifetime_ps": 14, "percent_of_heat": 13.5}, {"branch": 2, "at": "q = (1/7, 0, 1/7)", "equivalent_wavevectors": 8, "frequency_cm-1": 27, "speed_km_per_s": 3.0, "lifetime_ps": 21, "percent_of_heat": 11.3}, {"branch": 3, "at": "q = (0, 0, 1/7)", "equivalent_wavevectors": 2, "frequency_cm-1": 29, "speed_km_per_s": 5.0, "lifetime_ps": 14, "percent_of_heat": 5.5}, {"branch": 2, "at": "q = (1/7, 1/7, 0)", "equivalent_wavevectors": 4, "frequency_cm-1": 32, "speed_km_per_s": 3.2, "lifetime_ps": 16, "percent_of_heat": 5.0}, {"branch": 3, "at": "q = (1/7, 0, 1/7)", "equivalent_wavevectors": 8, "frequency_cm-1": 41, "speed_km_per_s": 4.5, "lifetime_ps": 3.8, "percent_of_heat": 4.5}, {"branch": 2, "at": "q = (1/7, 1/7, 1/7)", "equivalent_wavevectors": 8, "frequency_cm-1": 35, "speed_km_per_s": 3.0, "lifetime_ps": 6.2, "percent_of_heat": 2.9}, {"branch": 1, "at": "q = (1/7, 1/7, 1/7)", "equivalent_wavevectors": 8, "frequency_cm-1": 29, "speed_km_per_s": 2.6, "lifetime_ps": 6.7, "percent_of_heat": 2.3}, {"branch": 3, "at": "q = (1/7, 1/7, 0)", "equivalent_wavevectors": 4, "frequency_cm-1": 40, "speed_km_per_s": 4.0, "lifetime_ps": 4.0, "percent_of_heat": 1.9}], "heat_capacity_weighted_anharmonic_linewidth_percent_of_frequency": 6.2, "cubic_forces_at_classical_thermal_displacements_percent_of_harmonic": 26, "four_phonon_percent_of_heat_carrying_phonons_scattering": 24, "tunnelling_percent_of_conductivity": 33}, "ground_state": {"method": "r²SCAN", "program": "dft", "energy_above_hull_meV_per_atom": 21, "magnetic_order": "none"}, "notes_on_the_results": {"notes": ["The conductivity would be 24% higher without four-phonon scattering, and unchanged in the relaxation-time approximation.", "Our own correction for the longest sound waves, which phono3py's mesh samples poorly, gives 13% of the conductivity.", "The grains' walls are taken to scatter every phonon. The conductivity in grains includes 0.27 W/(m K) of tunnelling, which was calculated again with the walls' scattering added to the modes' widths. The values by axis within one grain include tunnelling.", "Tunnelling isn't calculated again for the mean values without four-phonon scattering and with one isotope of each element, but is held at 0.27 W/(m K).", "By the fitted force constants, the lowest optical mode at Γ is 55 cm⁻¹, moving the atoms mostly perpendicular to c, with 84% of its kinetic energy on Sr (62% on Sr2 and 22% on Sr1); and the lowest mode of the waves that double the cell, at X, is 34 cm⁻¹, moving the atoms mostly perpendicular to c, with 54% of its kinetic energy on Ge (33% on Ge2 and 21% on Ge1), 29% on Sr (29% on Sr2) and 17% on P. Under 40 cm⁻¹ the fit can be off by tens of cm⁻¹, and can hide a weak instability. A mode can be low because its atoms are heavy, so these shares needn't show which atom is held most loosely.", "At 600 K its phonons are strongly damped. Heat then also shifts their frequencies, which is left out, and can change the value by a third or more.", "A separate calculation of its harmonic spectrum, by frozen waves, found no imaginary mode at its own wavevectors.", "The remaining notes are on the crystal's structure and ground state.", "At its size, the gap in r²SCAN is typically 20 to 40% too narrow, by our tests, and can be under half the real one."]}, "run_times": {"this_property": ["Drawing of randomly displaced supercells: 2 s on 4 vCPUs (AMD EPYC).", "r²SCAN single point, 74 runs: from 9 s (60 atoms, 6 k-points) to 1.7 min (100 atoms, 2×2×2 k-mesh) on 16 vCPUs, summing to 37 min.", "r²SCAN DFPT permittivity and Born charges with their ground state (20 atoms, 48 k-points, 6×6×6 k-mesh for the density and further k-points of its own for the field's response): 3.2 min on 16 vCPUs (Intel Xeon).", "phono3py and FourPhonon, phonon Boltzmann transport with three-phonon scattering and randomly sampled four-phonon processes, after a fit of force constants to given forces (20 atoms, 343 three-phonon q-points): 2.4 min on 16 vCPUs (AMD EPYC).", "Together these used 11 vCPU-hours."]}}